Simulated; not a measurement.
{"formula": "Sc5Mg4Ti", "space_group": "P4/mmm", "property": "electric field gradients and quadrupole couplings", "method": {"name": "r²SCAN", "program": "dft", "known_error": "In our tests on 74 crystals, 83 quadrupole couplings of various elements lay typically 10% from the measured ones, and within 25% four times in five, though small ones can be far off."}, "notes": ["The gradients are for atoms at rest. Vzz is the tensor's principal value of largest size. A coupling is the size of eQVzz/h, for the isotope's tabulated quadrupole moment Q (Stone, IAEA, INDC(NDS)-0833, 2021). A site's number counts its element's sites in the structure's order."], "caution": "Some of these results are doubtful; see the notes after them.", "values": {"sites": {"Sc1": {"Vzz_1e21_V_per_m2": -0.19, "asymmetry": 0.0, "Vzz_axis": "along c", "isotope": "45Sc", "quadrupole_coupling_size_MHz": 1.02, "highest_NQR_line_MHz": 0.219}, "Sc2": {"Vzz_1e21_V_per_m2": -0.21, "asymmetry": 0.0, "Vzz_axis": "along c", "isotope": "45Sc", "quadrupole_coupling_size_MHz": 1.14, "highest_NQR_line_MHz": 0.244}, "Sc3": {"Vzz_1e21_V_per_m2": 0.19, "asymmetry": 0.0, "Vzz_axis": "along c", "isotope": "45Sc", "quadrupole_coupling_size_MHz": 0.999, "highest_NQR_line_MHz": 0.214}, "Mg1": {"Vzz_1e21_V_per_m2": -0.71, "asymmetry": 0.0, "isotope": "25Mg", "quadrupole_coupling_size_MHz": 3.43, "highest_NQR_line_MHz": 1.03}, "Mg2": {"Vzz_1e21_V_per_m2": -0.59, "asymmetry": 0.0, "isotope": "25Mg", "quadrupole_coupling_size_MHz": 2.85, "highest_NQR_line_MHz": 0.855}, "Ti": {"Vzz_1e21_V_per_m2": 2.35, "asymmetry": 0.0, "isotope": "49Ti", "quadrupole_coupling_size_MHz": 14.0, "highest_NQR_line_MHz": 3.01}}}, "structure": {"cell": {"a": 3.223, "c": 22.011}, "sites": [["Sc", "1a", 0, 0, 0], ["Sc", "2g", 0, 0, 0.204], ["Sc", "2g", 0, 0, 0.4102], ["Mg", "2h", 0.5, 0.5, 0.102], ["Mg", "2h", 0.5, 0.5, 0.3053], ["Ti", "1d", 0.5, 0.5, 0.5]], "relaxed_in": "r²SCAN", "starting_structure": "a calculated one from the Alexandria database"}, "ground_state": {"method": "r²SCAN", "program": "dft", "energy_above_hull_meV_per_atom": 38, "magnetic_order": "none"}, "notes_on_the_results": {"notes": ["At Sc1, a coarser mesh of k-points changes the gradient by 5%.", "At Mg1, Mg2 and Ti, a coarser mesh of k-points may change the gradient by up to a quarter, or by 0.04 × 10²¹ V/m² where it is small."]}, "run_times": {"this_property": ["r²SCAN single point with electric field gradients (10 atoms, 1,764 k-points): 20 s on 16 vCPUs (AMD EPYC).", "r²SCAN single point with electric field gradients (10 atoms, 784 k-points): 30 s on 4 vCPUs (AMD EPYC).", "Together these used 7.3 vCPU-minutes."]}}